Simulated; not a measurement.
{"formula": "NaSr2GaP3", "space_group": "C2/m", "property": "relaxed structure and formation energy", "method": {"name": "r²SCAN", "program": "dft", "known_error": "On compounds other than oxides and halides in our tests, it missed measured formation enthalpies by 0.06 eV per atom and volumes by 1.6% on average. Its competing phases and elements may have used any of our builds. Put on one zero, their energies agreed within 0.13 meV per atom in nine of ten, but about one magnetic run in fifty ended in another state."}, "notes": ["A learned potential took the relaxation's first steps, and DFT finished it. No distortion of lower symmetry was looked for, except any that an order of spins or orbitals brings, so the crystal may be unstable against one.", "The hull is built from a list of measured and predicted phases of these elements, in the same method. Most of those were relaxed by a learned potential and then loosely by DFT, which in a few left the potential's cell as it was.", "A label such as Na1 counts that element's sites, in the structure's order.", "Our list of phases has no other structure of this formula, so none was compared."], "caution": "Some of these results are doubtful; see the notes after them.", "structure": {"cell": {"a": 13.446, "b": 9.036, "c": 11.537, "beta": 106.38}, "sites": [["Na", "4g", 0, 0.206, 0], ["Na", "4i", 0.1464, 0, 0.2301], ["Sr", "4e", 0.25, 0.25, 0], ["Sr", "4f", 0.25, 0.25, 0.5], ["Sr", "8j", 0.029, 0.2765, 0.6857], ["Ga", "4i", 0.1932, 0, 0.7305], ["Ga", "4i", 0.4086, 0, 0.8803], ["P", "4i", 0.0856, 0, 0.5094], ["P", "4i", 0.0879, 0, 0.8646], ["P", "4i", 0.4102, 0, 0.0944], ["P", "4i", 0.4128, 0, 0.487], ["P", "8j", 0.185, 0.2958, 0.2297]], "relaxed_in": "r²SCAN", "before_relaxation": {"source": "a guess, made by putting other elements into another crystal's structure, and relaxing or resizing it with learned potentials", "space_group": "C2/m", "cell": {"a": 13.45, "b": 9.044, "c": 11.518, "beta": 106.34}, "sites": [["Na", "4g", 0, 0.2076, 0], ["Na", "4i", 0.1483, 0, 0.2269], ["Sr", "4e", 0.25, 0.25, 0], ["Sr", "4f", 0.25, 0.25, 0.5], ["Sr", "8j", 0.0284, 0.2753, 0.6857], ["Ga", "4i", 0.1934, 0, 0.7319], ["Ga", "4i", 0.4094, 0, 0.8803], ["P", "4i", 0.0861, 0, 0.5099], ["P", "4i", 0.0873, 0, 0.8655], ["P", "4i", 0.4093, 0, 0.094], ["P", "4i", 0.4125, 0, 0.4853], ["P", "8j", 0.1853, 0.2976, 0.2304]]}}, "values": {"formation_energy_eV_per_atom": -0.983, "energy_above_hull_meV_per_atom": 0, "cohesive_energy_eV_per_atom": 3.51, "band_gap_eV": 0.52, "gap_is_direct": true, "least_direct_gap_eV": 0.52, "density_g_per_cm3": 3.56, "volume_Å3_per_atom": 24.01, "magnetic_order": "none", "dimensions_of_bonding": 3, "is_polar": false, "nearest_neighbours_Å": {"P–P": 2.25, "Ga–P": 2.37, "Na–P": 2.72, "Sr–P": 3.02}, "neighbours": {"Na1": "6 P (2 at 2.89, 2 at 3.19 and 2 at 3.23 Å) and 2 Ga at 3.08 Å [NaP₆ octahedron, uneven bonds, angles 69 to 106°]", "Na2": "4 P (2 at 2.72, 1 at 3.03 and 1 at 3.54 Å) and 2 Na at 3.38 Å [NaP₄, with angles of 81, 95, 100 and 158°; 2 more P at 3.95 to 4.07 Å]", "Sr1 and Sr2": "6 P at 3.02 to 3.22 Å [SrP₆ octahedron, angles 79 to 101°]", "Sr3": "8 P at 3.09 to 3.75 Å, 2 Ga at 3.28 and 3.71 Å and 2 Na at 3.75 and 3.81 Å", "Ga1": "4 P (1 at 2.37, 2 at 2.42 and 1 at 2.55 Å) and 1 Ga at 2.92 Å [GaP₄ tetrahedron, angles 99 to 112°]", "Ga2": "4 P (1 at 2.37, 2 at 2.39 and 1 at 2.47 Å) and 1 Ga at 2.92 Å [GaP₄ tetrahedron, angles 99 to 116°]", "P1": "1 P at 2.25 Å, 1 Ga at 2.55 Å (P–P–Ga 112°), 6 Sr (2 at 3.18, 2 at 3.42 and 2 at 3.44 Å) and 1 Na at 3.54 Å", "P2": "1 Ga at 2.37 Å, 3 Na (2 at 2.89 and 1 at 3.03 Å) and 4 Sr (2 at 3.20 and 2 at 3.22 Å)", "P3": "2 Ga at 2.37 and 2.47 Å (81° apart), 4 Sr (2 at 3.10 and 2 at 3.16 Å) and 2 Na at 3.23 Å", "P4": "1 P at 2.28 Å and 6 Sr (2 at 3.09, 2 at 3.12 and 2 at 3.18 Å)", "P5": "2 Ga at 2.39 and 2.42 Å (75° apart), 2 Na at 2.72 and 3.19 Å and 4 Sr (3 at 3.02 to 3.29 and 1 at 3.75 Å)"}, "shortest_distances_of_other_pairs_Å": {"Na–Sr": 3.38, "Sr–Sr": 3.77}, "lowest_mixture_of_other_formulas": [{"formula": "Sr3Ga2P4", "space_group": "C2/c", "share_of_atoms": 0.5, "formation_energy_eV_per_atom": -1.054, "structure_is_from": "the Materials Project"}, {"formula": "Na3Sr3GaP4", "space_group": "P6_3mc", "share_of_atoms": 0.349, "formation_energy_eV_per_atom": -0.961, "structure_is_from": "the Materials Project"}, {"formula": "NaP", "space_group": "P2_1/c", "share_of_atoms": 0.095, "formation_energy_eV_per_atom": -0.514, "structure_is_by_analogy": true}, {"formula": "Sr3P4", "space_group": "Fdd2", "share_of_atoms": 0.056, "formation_energy_eV_per_atom": -1.147, "structure_is_from": "the Materials Project"}], "energy_above_that_mixture_meV_per_atom": -8}, "notes_on_the_results": {"notes": ["With a gap as narrow as this crystal's, r²SCAN can put the wrong valley lowest, as it does in Ge.", "Through its 6 P, Na1 shares faces with 4 Sr and 2 Ga, edges with 4 Na, and corners with 12 Sr and 4 Ga. Through its 4 P, Na2 shares faces with 2 Sr, edges with 2 Na and 2 Sr, and corners with 8 Sr and 6 Ga. Through its 6 P, Sr1 shares faces with 2 Na and 2 Sr, edges with 2 Sr and 4 Ga, and corners with 8 Na, 8 Sr (Sr–P–Sr 138 to 151°) and 2 Ga. Through its 6 P, Sr2 shares faces with 4 Sr, edges with 2 Na, 2 Sr and 2 Ga, and corners with 2 Na, 10 Sr (Sr–P–Sr 129 to 144°) and 2 Ga. Through its 8 P, Sr3 shares faces with 2 Na, 6 Sr and 1 Ga, edges with 2 Sr and 1 Ga, and corners with 5 Na, 9 Sr and 4 Ga. Through its 4 P, Ga1 shares faces with 2 Sr, edges with 4 Sr and 1 Ga, and corners with 8 Na and 4 Sr. Through its 4 P, Ga2 shares faces with 2 Na, edges with 4 Sr and 2 Ga, and corners with 2 Na and 8 Sr.", "The formation energy is relative to bcc Na, fcc Sr (ferromagnetic in r²SCAN, unlike the real metal; the moments lower that metal by about 8 meV per Sr atom), α-Ga and black P (measured enthalpies usually start from red P or else from white P, which lies higher).", "The NaP in the mixture lies 4 meV per atom below a measured form, which is in space group P2_12_12_1 (COD 1528277).", "The relaxed crystal is itself among the listed phases, one built by analogy with a form of NaSr₂AlP₃.", "No moments survive from a start with parallel spins.", "The band gap is direct, at the zone-boundary point k = (1, 0, 0). Here k is in the reciprocal axes of the conventional cell.", "At its size, the gap in r²SCAN is typically 20 to 40% too narrow, by our tests, and can be under half the real one."]}, "run_times": {"relaxation_and_ground_state": ["The learned potential PET-MAD, first guess at the structure, which DFT may not use (28 atoms): 13 s on 4 vCPUs (Intel Xeon).", "r²SCAN single point, 2 runs (28 atoms): 9 s (18 k-points, spin-polarised) and 13 s (72 k-points) on 16 vCPUs (Intel Xeon).", "r²SCAN relaxation (28 atoms, 30 k-points, 7 steps): 18 s on 16 vCPUs (Intel Xeon).", "r²SCAN single point with band energies, 2 runs (28 atoms, 36 k-points): 14 s (bands at 11 k-points) and 29 s (bands at 77 k-points) on 16 vCPUs (Intel Xeon).", "Together these used 23 vCPU-minutes."]}}